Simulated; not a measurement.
{"formula": "MgPdPt2O6", "space_group": "Cmmm", "property": "point defect", "of": {"defect": "Mg on Pd's site"}, "method": {"name": "HSE06 supercell at one k-point, with the atoms held where r²SCAN left them after a search in PBEsol, and corrected for its size", "program": "VASP 6.6.1, with our DFT code for the band gap and the permittivities, and pydefect 0.10.1 for the correction"}, "notes": ["Charges from +2 to −2 were calculated, in a supercell of 80 atoms whose images lie 9.5 Å apart. There, at one mean-value k-point, away from Γ, VASP relaxed twelve defect structures with PBEsol, and then, with r²SCAN, the best at each charge that the defect held. A relaxation stops, often at its first step in the second functional, once it is predicted to gain under 4 meV more in the first or 8 meV in the second, and that gain is counted. One that runs out of steps may have up to 50 meV left. The size correction (after Kumagai and Oba) uses a static permittivity of 11.5 to 13.6 by axis.", "VASP then ran HSE06 on one of the defect's structures and on the perfect cell, with the atoms held. Those are the states that were stable in r²SCAN or might become so, and the hybrid hasn't tested any other charge. The valence-band top is the perfect cell's highest level, moved by r²SCAN's step from its k-point to the true top, and the gap of 2.2 eV is HSE06's by our DFT code. These values leave out spin–orbit coupling, which hardly changes the ground state's gap.", "An electron that might trap itself beside it wasn't sought. Only the nearest neighbours are listed, so longer bonds may be left out."], "caution": "The crystal's structure or ground state is in some doubt; see the notes after the results.", "structure": {"cell": {"a": 7.079, "b": 9.92, "c": 3.17}, "sites": [["Mg", "2a", 0, 0, 0], ["Pd", "2b", 0.5, 0, 0], ["Pt", "4f", 0.25, 0.25, 0.5], ["O", "4j", 0, 0.1482, 0.5], ["O", "8p", 0.2125, 0.3723, 0]], "relaxed_in": "r²SCAN", "starting_structure": "a calculated one from the Open Quantum Materials Database"}, "values": {"host_band_gap_eV": 2.17, "stable_charges": [0], "transition_levels": []}, "ground_state": {"method": "r²SCAN", "program": "our DFT code", "energy_above_hull_meV_per_atom": 0, "magnetic_order": "none"}, "notes_on_the_results": {"notes": ["The defect is neutral at every Fermi level, with no level found in the gap. No positive state was found to be stable in the gap. No negative state was found to be stable in the gap.", "Counting from the valence-band top, the study from r²SCAN's energies, in the same gap, has no level in the gap.", "At a charge of 0, it has 4 O at 1.95 Å, where Pd had 4 O at 1.97 Å.", "The remaining notes are on the crystal's structure and ground state.", "In our tests on compounds of Rh, Ir, Pd, Pt or Au with oxygen or a halogen, so narrow a gap in r²SCAN was typically 45 to 65% narrower than HSE06's, which may itself be too wide."], "on_the_method": {"known_error": "This sort of defect wasn't checked systematically, but donors' levels deeper than 0.1 eV were 0.3 eV from measured ones on average, and anion vacancies' 0.5 eV."}}, "run_times": {"this_property": ["Our DFT code, r²SCAN single point (10 atoms, 105 k-points): 7 s on 4 vCPUs (AMD EPYC).", "Our DFT code, HSE06 single point with band energies (10 atoms, 150 k-points, bands at 5 k-points): 94 s on 16 vCPUs (AMD EPYC).", "Our DFT code, r²SCAN single point with band energies (10 atoms, 150 k-points, bands at 4 k-points): 8 s on 4 vCPUs (AMD EPYC).", "Our DFT code, r²SCAN DFPT Γ-point phonons, permittivity and Born charges with their ground state (10 atoms, 240 k-points, further k-points of its own for the field's response): 43 s on 16 vCPUs (AMD EPYC).", "pydefect, finite-size charge corrections, 13 runs: 2 to 3 s each on 4 vCPUs (Intel Xeon), summing to 28 s.", "Its runs, timed or not, include those on the perfect crystal, and the semilocal search for the defect's structures."]}}